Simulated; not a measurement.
{"material": "amorphous Hf₈₄Mg₁₆ oxide", "nominal_atomic_percent": {"Hf": 29.58, "Mg": 5.63, "O": 64.79}, "how_its_cells_were_made": "The learned potential PET-MAD-S 1.6 cooled 6 melts of about 100 atoms (starting temperature 4300 to 4500 K) at 94 to 290 K/ps, with its pressure corrected to DFT's, to 45% of their starting temperature, and then to 300 K in a few ps. VASP, in r²SCAN+rVV10 without spin, then relaxed each glass's atoms and volume at 0 K. Springs kept the hot anions from pairing. So fast a quench leaves more disorder than a real glass has, and the composition may really crystallise or unmix.", "cell": "Number 5 of 6. One cell's values scatter about the glass's.", "atoms_in_the_cell": {"Hf": 30, "Mg": 5, "O": 65}, "structure": {"method": "A learned potential's quench, last relaxed in r²SCAN+rVV10 by our DFT code.", "cubic_cell_side_angstrom": 10.719, "positions_angstrom": {"Hf": [[9.78, 1.31, 10.27], [4.75, 6.95, 9.88], [1.77, 6.23, 1.48], [1.82, 6.94, 7.56], [2.96, 0.1, 3.95], [9.46, 4.68, 10.14], [9.0, 4.65, 6.96], [1.96, 7.82, 4.39], [8.62, 1.02, 6.97], [4.46, 1.17, 6.72], [4.27, 4.26, 0.8], [1.16, 3.7, 6.87], [9.7, 8.38, 6.75], [6.6, 4.96, 4.09], [3.72, 3.25, 3.84], [10.22, 8.0, 10.45], [7.56, 6.66, 0.96], [10.03, 10.45, 4.12], [9.9, 5.79, 4.05], [5.17, 7.74, 5.52], [0.9, 2.75, 2.02], [7.31, 2.75, 1.37], [6.62, 0.44, 4.17], [7.93, 9.97, 1.09], [6.44, 9.83, 8.55], [2.2, 1.56, 9.82], [4.34, 4.8, 6.76], [6.74, 3.03, 8.74], [4.75, 8.32, 2.49], [2.66, 9.28, 10.12]], "Mg": [[9.3, 2.81, 4.24], [7.83, 8.21, 3.54], [1.1, 0.46, 7.2], [5.03, 0.43, 0.93], [6.9, 6.63, 7.93]], "O": [[4.19, 10.23, 2.46], [8.63, 1.2, 1.22], [8.42, 4.73, 5.03], [10.61, 1.46, 3.27], [1.37, 8.24, 0.53], [10.25, 2.89, 6.05], [6.65, 8.38, 1.8], [6.43, 10.34, 10.56], [2.48, 4.4, 2.35], [8.06, 4.7, 0.97], [8.74, 6.67, 10.03], [8.09, 6.29, 3.06], [3.06, 7.23, 2.67], [3.14, 7.84, 8.75], [8.64, 6.73, 6.99], [6.05, 5.92, 6.07], [9.46, 8.24, 4.71], [4.91, 2.95, 7.64], [6.31, 1.09, 2.22], [2.72, 3.75, 5.51], [3.16, 5.81, 0.07], [0.85, 1.06, 0.52], [8.45, 1.06, 4.88], [4.61, 1.38, 4.48], [0.13, 5.98, 0.36], [6.3, 0.56, 6.2], [8.3, 9.65, 7.5], [5.87, 8.34, 7.21], [2.05, 2.19, 7.87], [7.76, 4.83, 8.63], [2.69, 0.44, 5.94], [8.3, 10.09, 3.12], [3.69, 8.89, 4.54], [5.12, 5.55, 8.48], [2.85, 2.99, 0.26], [1.57, 10.4, 8.93], [1.25, 9.66, 3.76], [7.83, 2.94, 7.0], [2.51, 1.83, 2.99], [5.53, 6.73, 3.7], [3.33, 6.72, 5.94], [3.48, 0.33, 10.59], [2.46, 5.07, 7.77], [6.5, 7.86, 9.59], [0.18, 5.54, 5.9], [5.17, 3.97, 2.55], [6.21, 9.17, 4.35], [10.12, 1.29, 8.31], [10.5, 4.42, 8.34], [9.38, 9.95, 10.32], [10.5, 4.13, 3.13], [1.08, 8.18, 6.16], [9.04, 8.17, 1.38], [0.69, 6.79, 3.2], [8.36, 2.83, 10.06], [10.31, 10.48, 6.11], [5.64, 5.93, 0.67], [5.73, 3.02, 10.69], [4.21, 8.45, 0.47], [5.19, 3.88, 5.1], [7.25, 1.06, 8.57], [10.61, 3.24, 0.33], [7.57, 3.25, 3.27], [4.61, 10.62, 8.2], [0.14, 7.73, 8.47]]}}, "density": {"method": "The volume that VASP's r²SCAN+rVV10 gave after the learned potential's quench.", "known_error": "It was 4% from the measured density (root mean square) in 45 oxide glasses and dense films.", "g_per_cm3": 8.79}, "thermal_conductivity": {"method": "Calculated by the harmonic theory of Allen and Feldman, in r²SCAN+rVV10 without spin, by our plane-wave PAW DFT code. That relaxed the cell's atoms again at its volume, to 0.003 eV/Å, and found its force constants by perturbation theory, at 500 eV and Γ. They were interpolated to 4×4×4 wavevectors, with the long-ranged forces of the Born charges. A mode's diffusivity sums its couplings to the others by the heat flux, and we gave that sum's delta function a Gaussian's standard deviation of 1.1 meV, which is four spacings of the lower half of the modes. The modes have Bose–Einstein statistics, and the structure is frozen at every temperature. Anharmonicity, the long free paths of sound waves, any electrons' heat and a film's interfaces are left out.", "known_error": "It usually reads low, and it failed its check on films. For about 55 bulk oxide glasses at room temperature, it gave a median 0.8 of the measured value, and 0.65 to 1.1 for eight in ten. About a quarter of those were measured as diffusivities, which we multiplied by our own heat capacities. For 19 oxide and nitride films the median was 0.8 too, but that range was 0.5 to 1.6, and it predicted the changes between one laboratory's films no better than assuming none. In–Zn and In–Ga–Zn oxides read 0.45 to 0.75, and no oxide of Hf or Zr could be checked. Other temperatures are nearly unchecked, and the cold values can be much lower still, as Si₃N₄'s was at 100 K.", "at_300_k_w_per_m_k": 0.83, "along_x_y_and_z_at_300_k_w_per_m_k": [0.823, 0.816, 0.85], "by_temperature_w_per_m_k": {"100 K": 0.418, "150 K": 0.57, "200 K": 0.685, "250 K": 0.769, "300 K": 0.83, "400 K": 0.906, "500 K": 0.948, "600 K": 0.974}}, "dielectric_response": {"method": "Perturbation theory in r²SCAN+rVV10 by our DFT code, on a shifted 2×2×2 mesh, with the ions' part from the harmonic modes at Γ. One soft mode can dominate that part in a cell.", "known_error": "These weren't themselves checked against measurements. In 356 oxide cells both constants were a median 2% above those of a method in VASP, whose static constant erred by about 25% against measured oxides. That one was 1.6 to 1.8 times too high for five of nine films with much La or Zr, and only 0.4 to 0.6 of the four highest measured constants, those of Nb₂O₅, SrTa₂O₆, LaLuO₃ and a bismuth borate.", "electronic_dielectric_constant": 4.18, "static_dielectric_constant": 20.7, "mean_born_charges_e": {"Hf": 4.93, "Mg": 2.17, "O": -2.44}}, "notes_on_the_results": {"remarks": ["1 of the 6 melts showed Bragg peaks at first, and ended amorphous only when cooled again, faster."]}, "run_times": ["r²SCAN+rVV10 relaxation, perturbation theory with a field and Allen–Feldman sums in our DFT code (100 atoms): 832 s on 16 vCPUs (AMD EPYC)."]}